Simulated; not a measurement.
{"formula": "Ta4NiRh", "space_group": "I422", "property": "optical response and colour of a metal", "method": {"name": "r²SCAN", "program": "dft", "known_error": "In our tests on 21 metals, its reflectance near 633 nm missed the measured one by 4 percentage points in the median, but by 19 to 28 in copper, TiN and AuAl₂, and in an earlier test by 38 in VN."}, "notes": ["The spectrum is that of independent particles, without local fields or spin–orbit coupling. The free electrons' damping isn't calculated, but taken as 0.1 eV. The transitions between bands are smeared by 0.1 eV, and their lifetimes, which would smooth peaks and dips, are left out.", "A reflectance is a flat surface's at normal incidence, and the colour is that of its mirror reflection in daylight. They and ε are means over polarisations. The film is free-standing and has that mean ε, and the sunlight is AM1.5G. The sphere is far smaller than the wavelength, and a value for a range is a mean over photon energy.", "The lowest plasmon is taken as the first energy at which ε₁ rises through zero with an ε₂ under 2, or under 5 if that zero is sharp. The strongest peak of energy loss can lie far higher. Over 8 eV ε₁ often grazes zero, so the plasmon can be many eV wide, and another zero could have counted. Its energy hasn't been tested against measurement."], "values": {"unscreened_plasma_energy_of_free_electrons_eV": 3.13, "least_unscreened_plasma_energy_over_polarisations_eV": 3.02, "polarisation_of_plasmon_and_onset": "none, as they are those of the mean ε", "lowest_plasmon_eV": 19.88, "interband_onset_eV": null, "reflectance_percent": {"450 nm": 57, "550 nm": 59, "633 nm": 61, "650 nm": 62}, "permittivity_at_633_nm": {"ε1": -2.1, "ε2": 30}, "interband_ε2": {"0.5 eV": 91, "0.75 eV": 60, "1 eV": 56, "1.25 eV": 45, "1.5 eV": 37, "2 eV": 29, "3 eV": 18, "5 eV": 12}, "plasmonic_quality_−ε1/ε2_at_633_nm": 0.07, "colour_CIELAB": {"L*": 81, "a*": 1, "b*": 3, "C*": 3}, "sunlight_absorbed_by_an_opaque_piece_percent": 37, "daylight_through_a_10_nm_film_percent": 16, "width_of_hyperbolic_range_eV": 0.0, "absorption_of_a_small_sphere_in_water_um2_per_um3": {"400 to 700 nm": 12, "700 to 1350 nm": 3.4}, "mean_interband_ε2_from_800_to_2500_nm": 54}, "structure": {"cell": {"a": 6.243, "c": 4.992}, "sites": [["Ta", "8j", 0.3425, 0.8425, 0.25], ["Ni", "2a", 0, 0, 0], ["Rh", "2b", 0, 0, 0.5]], "relaxed_in": "r²SCAN", "starting_structure": "a guess, made by putting other elements into another crystal's structure, and relaxing or resizing it with learned potentials"}, "ground_state": {"method": "r²SCAN", "program": "dft", "energy_above_hull_meV_per_atom": 42, "magnetic_order": "none"}, "notes_on_the_results": {"notes": ["The free electrons' plasma energy is 3.13 eV (3.0 across c and 3.3 along c). The mean ε₁ first rises through zero at 0.67 eV, but with an ε₂ of 68 that is too damped to count as a plasmon. The lowest zero that is sharp, or has little loss, is the plasmon at 19.88 eV.", "The mean ε₂ of the transitions between bands is already over 1 at 0.3 eV, the lowest energy that is looked at, so no onset is given. A clear window, in which it stays under 1 just above the plasmon, is looked for only where the plasmon lies under 5 eV.", "At 633 nm, by axis, ε is −3.3 + 28i across c and 0.30 + 33i along c.", "The absorption of a small sphere of it in water has no strong, clear peak between 0.5 and 5 eV, but rises to 43 μm² per μm³ by 5 eV. The sphere's plasmon needs ε₁ near −3.5 and a small ε₂.", "From 4.51 eV to 4.77 eV, ε₁ is negative for one polarisation and positive for another, and that is the widest of several such stretches. But to count as hyperbolic it has to be larger in size than ε₂ in both, and no such range is 0.05 eV wide. Within that stretch it comes nearest at 4.60 eV, where ε is 0.33 + 12i across c and −1.5 + 12i along c."]}, "run_times": {"this_property": ["r²SCAN single point with independent-particle optics (6 atoms, 9×9×9 k-mesh, 104 bands, k·p interpolation between the k-points): 84 s on 4 vCPUs (AMD EPYC)."]}}